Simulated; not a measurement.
{"film": "amorphous In–Ga–Zn oxide (In:Ga:Zn = 1:4:1)", "defect": "one added Cl", "method": "Plane-wave PAW DFT in our DFT code, at the one k-point (¼, ¼, ¼) and at the film's own fixed lattice. r²SCAN found the structures, with the middle of a smooth cutoff at 330 eV in the searches and then at 540 eV. HSE06, DD-PBE0 and HISS are single points at those structures, at 510 eV. DD-PBE0 has 1/ε∞ = 0.294 of exact exchange, by the film's calculated ε∞, and HISS is a double range-separated hybrid. An even number of electrons was relaxed without spin, and then tested for a lower magnetic state in r²SCAN, but not in the hybrids. \"HSE06, relaxed\" is no single point, but has each structure converged again in HSE06. At each charge DFT relaxed starting structures about the site. Where a first round of those gave a form of the wanted sort, with an even number of electrons, a learned potential proposed more. The lowest form of that sort was taken, which needn't be the lowest in the cell. Where hops were searched, it then settled, step by step, into any lower minimum that it reaches with its charge kept, either over less than 0.2 eV or, if that minimum is no hop away, by a way no higher than its lowest hop. The film wasn't annealed about it. Only the ion Cl⁻ was searched, between the film's atoms or in the place of an O that it pushes out. The first starts lay within about 3.5 Å of the chosen O, and were followed wherever they relaxed to. A formation energy has the Fermi level at the same method's conduction edge, counts Cl from ½Cl₂ at rest, and has Kumagai and Oba's correction for a charge's images. A site that has no such form, as one that traps nothing, has no value. Two sites that lead to one form count once. Each quantity is over the sites that have it in all the methods shown, if there are at least four, and a method that lacks over a fifth of its sites isn't shown. Any groups are by the metals about the defect's anion, or for a level or a filling about the O that was taken out.", "film's_making": "The film is modelled by 8 cubic, periodic and stoichiometric cells of 174 atoms, with no surface and no hydrogen of their own. A learned potential cooled each from a melt, at 10 K/ps from 1,900 to 700 K, at no pressure. r²SCAN relaxed the cells to zero pressure, though a cube keeps a shear stress of about 1 GPa, and aged them: it put a vacancy (neutral, and +2) or a proton at each O, or a hydride beside each metal atom, relaxed, undid that and relaxed again, and kept any form that was over 0.04 eV lower with no O–O or metal–metal bond. A wider search can still find lower ones. A sputtered or ALD film isn't made so, and its structure may differ.", "known_errors": {"levels": "At 30 sites of ten such defects in three compositions, r²SCAN's search was repeated with up to twice the starts and other random shakes. Of their 55 forms, 51 kept their energy within 0.05 eV. The other four differed by 0.3 to 0.5 eV (20 to 35% of r²SCAN's mean gap), two each way, so a search can miss a lower form. In cells four times as large, relaxed again in r²SCAN at the lower cutoff and with no new search, 55 formation energies moved by 0.13 eV, and 39 levels by 0.12 (root mean squares; both about 9% of that gap). Those of charged added O, of two holes and of two trapped electrons moved by up to 0.5. At the same structures, 16 r²SCAN levels differed in VASP by 0.04 eV, and 47 formation energies by 0.08 (root mean squares; 3 and 6% of that gap)."}, "lab_check": {"levels": "No energy or level of this defect in an amorphous film was compared with a measurement, so those and their trends with composition are unchecked. In crystals, the enthalpies of making ZnCl₂, GaCl₃ and InCl₃ from their metals' oxides and Cl₂, with O₂ given off, were compared with measured ones, at 298 K and with r²SCAN's harmonic modes. HSE06's were 0.06 eV off for each Cl (a root mean square; 25% of these small enthalpies), within our bar of 0.2 eV, r²SCAN's 28%, DD-PBE0's 24% and HISS's 9%. HSE06's changes between metals were off by 12% of the measured changes, within our bar of 50%. None has dispersion, which would lower these open crystals, so errors may cancel there. HSE06's gap of amorphous InGaZnO₄ is 21% under measured ones, and DD-PBE0's and HISS's are 8 to 9% over."}, "density_g/cm³": 5.53, "sites": "8 in 8 cells, each an O that was chosen at random, apart from its cell's others", "of_which_had_their_hops_searched,_and_so_could_settle_lower": 8, "mean_gap_eV": {"r²SCAN": 1.81, "HSE06": 2.97, "DD-PBE0": 4.12, "HISS": 3.92, "HSE06, relaxed": 3.02}, "the formation energy at charge −1, in eV": {"sites": 8, "mean": {"r²SCAN": -1.0, "HSE06": -0.92, "DD-PBE0": -1.49, "HISS": -1.54, "HSE06, relaxed": -0.95}, "standard_deviation": {"r²SCAN": 0.54, "HSE06": 0.55, "DD-PBE0": 0.56, "HISS": 0.58, "HSE06, relaxed": 0.55}, "least": {"r²SCAN": -1.81, "HSE06": -1.73, "DD-PBE0": -2.31, "HISS": -2.44, "HSE06, relaxed": -1.76}, "most": {"r²SCAN": -0.26, "HSE06": -0.15, "DD-PBE0": -0.69, "HISS": -0.67, "HSE06, relaxed": -0.18}}}